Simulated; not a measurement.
{"formula": "RbEu3F10", "space_group": "Fm-3m", "property": "magnetic ground state among collinear orders", "method": {"name": "r²SCAN", "program": "dft", "known_error": "On compounds whose moments are Eu's in our tests, it told rightly whether a magnet has a net moment or is an antiferromagnet in 40 of 65, gave a net moment to 25 of the 51 antiferromagnets, and gave moments to all 6 that have no magnetic order. Its competing phases and elements may have used one too. Put on one zero, their energies agreed within 0.13 meV per atom in nine of ten, but about one magnetic run in fifty ended in another state."}, "notes": ["The moments are spins alone, and a site's is that within a sphere whose radius is about 0.4 of its atom's shortest bond.", "r²SCAN puts Eu's filled 4f levels too high, which narrows the gap of a compound of divalent Eu or closes it, and its volume can be 5% too small. It also binds trivalent Eu too weakly, by about 0.6 eV for each Eu atom beyond its usual error, in our test against measurement.", "Beside the open 4f shell of trivalent Ce, Eu or Yb, the gap in r²SCAN usually opens at the 4f levels, and was 4 to 8 times too narrow in our tests on five oxides."], "caution": "Some of these results are doubtful; see the notes after them.", "structure": {"cell": {"a": 11.85}, "sites": [["Rb", "8c", 0.25, 0.25, 0.25], ["Eu", "24e", 0.2601, 0, 0], ["F", "32f", 0.3886, 0.3886, 0.3886], ["F", "48h", 0, 0.1652, 0.1652]], "relaxed_in": "r²SCAN", "starting_structure": "a measured one from the Crystallography Open Database"}, "values": {"magnetic_order": "ferromagnetic", "kind_of_order_is_decided_in_this_method": false, "net_moment_μB_per_formula_unit": 18.0, "magnetisation_T": 1.01, "site_moments_μB": {"Eu": 5.88}, "list_of_orders": [{"order": "parallel spins", "energy_meV_per_magnetic_atom": 0}, {"order": "spins opposed in half of the Eu–Eu pairs at 4.02 Å, none at 4.36 Å and half at 7.26 Å", "energy_meV_per_magnetic_atom": 0.3}, {"order": "spins opposed in 2/3 of the Eu–Eu pairs at 4.02 Å, none at 4.36 Å and 2/3 at 7.26 Å", "energy_meV_per_magnetic_atom": 0.4}, {"order": "spins opposed in 1/3 of the Eu–Eu pairs at 4.02 Å, 1/3 at 4.36 Å and 1/3 at 7.26 Å", "energy_meV_per_magnetic_atom": 0.7}]}, "ground_state": {"method": "r²SCAN", "program": "dft", "energy_above_hull_meV_per_atom": 0}, "notes_on_the_results": {"notes": ["By their coarse meshes of k-points, the list's energies can be several meV off.", "The lowest orders that were compared lie within 1 meV per magnetic atom of each other, so in this method the crystal would order only below about 10 K, if at all, unless other pairs of spins couple more strongly.", "Its Eu has a moment of about 6 μB, which marks it as trivalent, or nearly so. The real trivalent ion has no moment in its ground state, since its orbital moment, which is left out here, cancels its spin. r²SCAN also puts its one empty majority-spin 4f level at or just above the Fermi level, which closes any real gap or makes it far too narrow.", "The magnetic order is undecided, since the lowest states are too close to rank with confidence. One of them has opposed spins and no net moment, and the values are for another. The pairs that F bridges at over 140° are Eu–F–Eu at 4.36 Å (150°).", "This is the lowest state found from 13 collinear starts. The list's distances and energies, per Eu, are from rougher runs with fewer k-points, on the structure relaxed from parallel spins. With the full k-points, and relaxed only where that promised a gain, the best other state of short period (spins opposed in 1/3 of the pairs at 4.02 Å, 1/3 at 4.36 Å and 2/3 at 7.26 Å) lies 0.7 meV per Eu higher. An order that turns over less often, as with two layers up and two down, lies closer to parallel spins, at +0.3 meV per Eu with the full k-points, but isn't counted as the best other state. At least one more order whose period is longer than the shortest in its direction lies closer too, and isn't counted either. In the rougher runs, an opposed order at +1.0 meV per Eu has a gap in r²SCAN that is 0.06 eV wider than parallel spins'. The list leaves out further states, from +0.7 up."]}}